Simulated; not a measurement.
{"property": "capture of carriers at a defect's level", "host": "monoclinic HfO₂", "formula": "HfO2", "space_group": "P2_1/c", "defect": "C on a site of O next to Nb on a site of Hf", "symbol": "C_O–Nb_Hf", "level": "(+2/+1)", "lies_on": "site 1 of O's 2 kinds (4 Hf at a mean 2.20 Å in the crystal)", "method": "Every value is calculated by DFT, and not measured, in our plane-wave PAW DFT code. Each is under its method's name: the screened hybrid HSE06; DD-r²SCAN, which is r²SCAN with a share of 1/ε∞ = 0.22 of unscreened exact exchange; the middle-range hybrid HISS; or plain r²SCAN, whose gap is too narrow. The cell has 144 sites, on r²SCAN's lattice, with one mean-value k-point and smooth cutoffs centred on 510 eV (HSE06 and HISS) and 540 eV (DD-r²SCAN and r²SCAN). Each charge's start came from a search of many sites, shapes and spins in r²SCAN and HSE06, on an earlier build. HSE06 relaxed those starts. To find two states that a downhill path joins, one charge's structure is then given the other charge and relaxed. Each method relaxed both states at those spins, and followed each along the line through the minima, with closed shells kept unpolarised. Lower electronic states were searched for at both minima's structures, and not at the other points. The points take a looser SCF tolerance than the default, which moved a test's energy by under 0.2 meV. Where the carrier leaves its orbital on the defect, the difference of the two curves is extended as a straight line. Levels have Kumagai and Oba's correction (Phys. Rev. B 89, 195205), and count from that method's own band edges. The ions beyond the cell are added, as a second vibration that a point charge displaces, to the relaxation energies, Huang–Rhys factors, light, barriers and cross-sections. Cross-sections follow Alkauskas, Yan and Van de Walle (Phys. Rev. B 90, 075202), on each method's anharmonic curves. All take HSE06's electron–phonon coupling with the bands within 26 meV of the edge, uncorrected for the cell's charge, and a point charge's Sommerfeld factor at HSE06's harmonic mean mass. That analysis is by our own code. There is no spin–orbit coupling, dispersion term, vibrational entropy or narrowing of the gap by vibrations.", "lab_check": {"result": "This kind missed most of the marks that were set before it was compared with measurements. Only its levels passed. The figures are HSE06's, mostly for Si, Ge and GaN, and no gate oxide or silicon nitride was checked.", "levels": "Passed in HSE06 and DD-r²SCAN, and missed in the other two. 55 of 57 were found, and missed by 0.13 eV on average (10% of the gap), and by up to 0.67. DD-r²SCAN's missed by 0.13, HISS's by 0.18 and r²SCAN's by 0.28. Differences within a host missed by 0.14 eV, which is 90% of their mean size, though those over 0.2 eV had the right sign in 93% of pairs. The only three in oxides (Ga₂O₃ and ZnO) were all about 0.4 eV too shallow (34 to 71% of their depth). HSE06's gaps of GaN and AlN are 8% too narrow, and the other hybrids' 5 to 16% too wide. Oxides' gaps may be further off.", "relaxation_energies": "Missed. 20 were too large by 0.17 eV on average (53% of the measured mean), as an offset and not a factor, and the other hybrids' were larger still. In GaN about 0.07 eV of that comes from how the measured ones are defined. Changes within a host were good to 28%, and those over 0.1 eV had the right sign in 96% of pairs. Ten phonon energies were 37% too low, largely as they leave out the ions beyond the cell.", "light": "Missed. All 16 energies were too low, by 0.45 eV on average (17%; DD-r²SCAN's missed by 12% and HISS's by 11%) and by up to 1.3 in ZnO, though changes over 0.2 eV within a host all had the right sign. Ten widths in GaN were within 11% on average, but their order was unreliable.", "cross_sections": "Missed badly. 30 of 44 got a value. The 16 that release under three times their relaxation energy were off by a median factor of 10, and by up to 10⁵. The other 14 were off by a median factor of about 6,000, and by up to 10¹⁰ or more, nearly all too low, as were all 7 at attractive centres.", "barriers": "Missed. The cross-sections' own had a value for only 11, which missed by 0.02 eV on average, or as much as their size. Of the 16 classical barriers on the curves, 8 were under 0.1 eV, and the rest were 0.12 to 2.3 eV. So a high barrier or a small cross-section here doesn't show that the real capture is slow."}, "known_error": "A random sample, of 69 levels of 25 defects, was repeated in HSE06 in a cell about twice as large, at one k-point. In gaps over 2 eV the levels moved by 0.3% of the gap on average, the relaxation energies by 1.5% of their mean and the barriers by 5% of theirs. In narrower gaps those were 1.3%, 7% and 27%, the last mostly in a few cases. Cross-sections typically moved under twofold, but at worst by over 10⁵ (in Ge). By the later, fuller set of those repeats, about one in nine distances between the minima, and one in seven Huang–Rhys factors, moved by 10% or more. Searching 26 crossings in all coordinates changed their barriers by about 20% of their mean, and lowered 5 by over 0.1 eV. In a small cell, VASP's HSE06 repeated 172 sums of the two relaxation energies to 0.3% of their mean in the wider gaps, and to 0.5% in the narrower. In one more it ended in another electronic state, and was 55% higher. A barrier that rests on an extended curve is rough. Searching 61 defects again, with three times the random moves, found a lower state at 7 of their 183 stable charges (4%).", "definitions": "Q is the mass-weighted distance along the straight line from the higher charge's minimum (x = 0) to the lower's (x = 1). A charge's relaxation energy is its energy at the other's structure above its own minimum. Its phonon energy is from the cell's curvature along Q about that minimum, and its Huang–Rhys factor counts the phonons in its relaxation. A barrier on the curves is the least classical energy at which the two states meet, with the carrier at its band's edge. Tunnelling or a crossing off the line can make a real activation energy far lower, and a repulsive centre's field adds to it. Marcus's is (released − λ)²/4λ, for the mean relaxation energy λ, where the two are within twofold. A capture is inverted if it releases more than the final charge's relaxation energy. Light's energies are vertical ones, between the level and that band's edge. They're given where they lie in the gap and both charges keep the carrier on the defect, and don't show that it glows. A width is at half height, for a Gaussian. It takes one vibration along the line for all those in the cell, and so is narrower than they would give wherever soft and stiff ones both take part. A cross-section is for direct capture by many phonons alone, into one final structure, and is the coefficient over √(3kT/m), with the density-of-states mass. It leaves out capture through excited or hydrogen-like states, other vibrations, Auger capture and light, so a real one can be far larger. The carrier is taken to be in its band, though many oxides trap holes by themselves. A host's atom between the sites, with an empty site beside it, has sometimes just swung aside by about 1 Å, with its bonds whole. A small v is a vacancy.", "notes_with_values_in_HSE06_unless_they_name_another_method": ["In this host HSE06 traps a hole with no defect, about 0.11 eV from its band's edge. So a defect binds one only by as much as its level is deeper than that.", "Some of these results are doubtful; see the notes after them."], "band_gap_eV": {"HSE06": 5.72, "DD-r²SCAN": 6.58, "HISS": 6.58, "r²SCAN": 4.59}, "level_above_valence_band_eV": {"HSE06": 2.36, "DD-r²SCAN": 2.86, "HISS": 2.97, "r²SCAN": 1.63}, "distance_between_the_minima_u½Å": {"HSE06": 2.71, "DD-r²SCAN": 2.74, "HISS": 2.76, "r²SCAN": 2.68}, "longest_move_of_an_atom_Å": {"HSE06": 0.14, "DD-r²SCAN": 0.14, "HISS": 0.13, "r²SCAN": 0.14}, "part_of_each_relaxation_energy_from_ions_beyond_the_cell_eV": 0.28, "states": [{"charge": 2, "net_spin_μB": 1, "structure_in_HSE06": "One C lies 0.60 Å from a 4-fold site of O, with 1 O at 1.40 Å, 1 Nb at 2.03 Å and 3 Hf at 2.28 to 2.54 Å. One Nb lies on a 7-fold site of Hf, with 6 O at 1.90 to 2.34 Å and 1 C at 2.03 Å. Those two atoms are 2.03 Å apart. Of the host's other atoms, these have drawn apart: Hf–O from 2.05 to 2.68 Å.", "relaxation_energy_eV": {"HSE06": 1.16, "DD-r²SCAN": 1.2, "HISS": 1.25, "r²SCAN": 1.08}, "phonon_energy_meV": {"HSE06": 32, "DD-r²SCAN": 33, "HISS": 33, "r²SCAN": 31}, "Huang_Rhys_factor": {"HSE06": 31.0, "DD-r²SCAN": 32.0, "HISS": 33.0, "r²SCAN": 29.0}}, {"charge": 1, "net_spin_μB": 0, "structure_in_HSE06": "One C lies 0.47 Å from a 4-fold site of O, with 1 O at 1.53 Å, 1 Nb at 1.97 Å and 3 Hf at 2.27 to 2.39 Å. One Nb lies on a 7-fold site of Hf, with 6 O at 1.94 to 2.38 Å and 1 C at 1.97 Å. Those two atoms are 1.97 Å apart.", "relaxation_energy_eV": {"HSE06": 1.15, "DD-r²SCAN": 1.18, "HISS": 1.23, "r²SCAN": 1.08}, "phonon_energy_meV": {"HSE06": 31, "DD-r²SCAN": 32, "HISS": 32, "r²SCAN": 31}, "Huang_Rhys_factor": {"HSE06": 31.0, "DD-r²SCAN": 32.0, "HISS": 33.0, "r²SCAN": 30.0}}], "electron_capture": {"reaction": "C_O–Nb_Hf(+2) + e⁻ → C_O–Nb_Hf(+1)", "centre": "attractive", "energy_released_eV": {"HSE06": 3.36, "DD-r²SCAN": 3.72, "HISS": 3.61, "r²SCAN": 2.95}, "Marcus's_barrier_eV": {"HSE06": 1.05, "DD-r²SCAN": 1.34, "HISS": 1.12, "r²SCAN": 0.81}, "emitted_light_eV": {"HSE06": 2.21, "DD-r²SCAN": 2.53, "HISS": 2.37, "r²SCAN": 1.87}, "its_width_at_0_K_eV": {"HSE06": 0.52, "DD-r²SCAN": 0.53, "HISS": 0.54, "r²SCAN": 0.51}, "absorbed_light_that_frees_the_carrier_eV": {"HSE06": 4.52, "DD-r²SCAN": 4.92, "HISS": 4.86, "r²SCAN": 4.03}, "doubts_on_the_cross_section": "The coupling along the line is very weak, as it is where symmetry forbids it, so other vibrations, or a band just past the edge, may carry the capture. An attractive centre often captures much faster through its hydrogen-like states.", "direct_multiphonon_cross_section_at_300_K_cm²": {"HSE06": "under 1e-24", "DD-r²SCAN": "under 1e-24", "HISS": "under 1e-24", "r²SCAN": 6.8e-24}, "in_HSE06": {"coupling_eV_per_u½Å": 0.0017, "coupling_taken_at": "C_O–Nb_Hf(+1)", "Sommerfeld_factor_at_300_K": 21.0}}, "hole_capture": {"reaction": "C_O–Nb_Hf(+1) + h⁺ → C_O–Nb_Hf(+2)", "centre": "repulsive", "energy_released_eV": {"HSE06": 2.36, "DD-r²SCAN": 2.86, "HISS": 2.97, "r²SCAN": 1.63}, "barrier_on_the_curves_eV": {"r²SCAN": 0.08}, "Marcus's_barrier_eV": {"HSE06": 0.32, "DD-r²SCAN": 0.58, "HISS": 0.6, "r²SCAN": 0.07}, "emitted_light_eV": {"HSE06": 1.2, "DD-r²SCAN": 1.66, "HISS": 1.72, "r²SCAN": 0.55}, "its_width_at_0_K_eV": {"HSE06": 0.53, "DD-r²SCAN": 0.54, "HISS": 0.55}, "absorbed_light_that_frees_the_carrier_eV": {"HSE06": 3.51, "DD-r²SCAN": 4.05, "HISS": 4.2, "r²SCAN": 2.71}, "doubts_on_the_cross_section": "The coupling along the line is very weak, as it is where symmetry forbids it, so other vibrations, or a band just past the edge, may carry the capture. With the coupling at C_O–Nb_Hf(+1) instead, HSE06 gives under 1e-24 cm².", "direct_multiphonon_cross_section_at_300_K_cm²": {"HSE06": 6.5e-23, "DD-r²SCAN": "under 1e-24", "HISS": "under 1e-24", "r²SCAN": 2.7e-20}, "in_HSE06": {"coupling_eV_per_u½Å": 0.0021, "coupling_taken_at": "C_O–Nb_Hf(+2)", "Sommerfeld_factor_at_300_K": 0.0014, "coefficient_at_300_K_cm³_per_s": 4.3e-16, "cross_section_cm²": {"150 K": 1.6e-24, "450 K": 7.5e-22}, "its_activation_energy_near_300_K_eV": 0.15}}, "agreement_between_methods": {"the_level_lies": {"in the gap's lower half": "HSE06, DD-r²SCAN, HISS and r²SCAN"}, "the_lower_barrier_on_the_curves_is": {"the hole's": "HSE06, DD-r²SCAN, HISS and r²SCAN"}, "the_electron's_capture_is": {"inverted": "HSE06, DD-r²SCAN, HISS and r²SCAN"}, "the_hole's_capture_is": {"inverted": "HSE06, DD-r²SCAN, HISS and r²SCAN"}, "range_of_λ_among_the_hybrids_as_percent_of_its_mean": 8}, "atoms_in_HSE06": {"orbital_that_takes_the_carrier": "By Löwdin's projections at x = 0.5 and one k-point, which can make like atoms differ, it has 45% on C1 (mostly p), 14% on O1 (mostly p), 10% on Nb1 (mostly d) and 6% on Hf2 (mostly d), and 1% on the half of the atoms that is furthest from the defect.", "bonds_and_near_distances_that_change_most_Å_from_+2_to_+1": ["Hf2–O1 3.162 → 2.982", "Hf3–C1 2.536 → 2.388", "Hf2–C1 2.492 → 2.355", "O1–C1 1.396 → 1.528", "Hf2–O9 2.006 → 2.074", "C1–Nb1 2.029 → 1.965"], "columns": "atom | place at x = 0, in Å from the defect's middle | move to x = 1, in Å | moments at x = 0 and 1, in μB | Bader charges likewise", "nearest_atoms": ["C1 | 0.55 0.54 -0.66 | 0.12 0.00 0.03 | 0.47 0.00 | -0.47 -0.95", "Nb1 | -0.55 -0.54 0.66 | 0.08 0.07 -0.06 | 0.04 0.00 | 2.73 2.67", "O1 | -0.67 0.27 -1.28 | 0.06 -0.10 -0.08 | 0.18 0.00 | -1.20 -1.16", "O2 | -1.65 0.92 1.17 | 0.00 0.03 0.00 | 0.02 0.00 | -1.27 -1.30", "O3 | 0.17 -1.93 1.84 | 0.03 0.02 -0.01 | 0.00 0.00 | -1.35 -1.36", "O4 | -2.15 -1.52 0.07 | 0.01 0.03 0.00 | 0.00 0.00 | -1.31 -1.33", "O5 | 0.66 0.56 2.07 | 0.01 0.01 0.01 | 0.01 0.00 | -1.38 -1.37", "Hf1 | 0.07 1.93 -2.41 | -0.01 -0.03 0.07 | 0.02 0.00 | 2.71 2.71", "O6 | 0.61 -2.03 -0.74 | 0.01 -0.08 -0.01 | 0.04 0.00 | -1.37 -1.38", "Hf2 | 2.21 -0.91 -1.81 | -0.07 0.02 0.03 | 0.08 0.00 | 2.73 2.72", "Hf3 | 1.76 2.19 0.85 | -0.05 -0.03 -0.05 | 0.05 0.00 | 2.74 2.72", "O7 | 0.68 3.22 -0.83 | -0.01 0.05 -0.01 | 0.03 0.00 | -1.41 -1.41", "O8 | 1.57 0.62 -3.22 | 0.00 0.01 -0.01 | 0.00 0.00 | -1.41 -1.41", "O9 | 3.38 -2.38 -2.51 | -0.01 -0.01 0.01 | 0.01 0.00 | -1.34 -1.36"]}, "curves_in_HSE06": {"columns": "x | Q in u½Å | the cell's energy in eV above its own minimum, of C_O–Nb_Hf(+2) | of C_O–Nb_Hf(+1). Brackets mark a point that the curve leaves out, as one charge's electrons are changing their state there or before it, and a dash one that wasn't obtained.", "points": ["-1.66 | -4.51 | 2.600 | 5.832", "-1.22 | -3.32 | 1.403 | 4.170", "-0.81 | -2.19 | 0.604 | 2.785", "-0.40 | -1.07 | 0.143 | 1.672", "0.00 | 0.00 | 0.000 | 0.862", "0.25 | 0.68 | 0.056 | 0.486", "0.50 | 1.36 | 0.223 | 0.216", "0.75 | 2.04 | 0.497 | 0.054", "1.00 | 2.71 | 0.875 | 0.000", "1.40 | 3.81 | 1.690 | 0.140", "1.83 | 4.97 | 2.809 | 0.601", "2.27 | 6.16 | (3.898) | 1.400", "2.73 | 7.40 | – | 2.599"]}, "host_crystal": {"primitive_cell_Å": ["5.1136 0.0000 -0.0068", "0.0000 5.1816 0.0000", "-0.8647 0.0000 5.2237"], "supercell_matrix": [[-1, 2, -1], [1, 2, 1], [2, -1, -1]], "nearest_image_Å": 12.4, "means_over_directions_in_r²SCAN": {"optical_permittivity": 4.55, "static_permittivity": 17.6, "mean_longitudinal_optical_phonon_meV": 83}, "masses_of_one_band_and_valley_in_HSE06": {"electron": {"density_of_states": 1.6, "harmonic_mean": 1.3}, "hole": {"density_of_states": 3.1, "harmonic_mean": 2.7}}}, "notes_on_the_results": {"notes_with_values_in_HSE06_unless_they_name_another_method": ["This C_O–Nb_Hf(+2) lies 0.39 eV above the lowest that was found at that charge, which lies on site 2 of O's 2 kinds (3 Hf at a mean 2.08 Å in the crystal). The level between the two charges' lowest states, which needs a change of site, is at 2.75 eV from the valence band's edge.", "C_O–Nb_Hf(+1) is never the lowest charge (a negative U), by at least 0.09 eV: +2 and -1 are equal at 2.67 eV from the valence band's edge, though their lowest states and its own aren't all on one kind of site."]}, "run_times": ["HSE06 relaxation and search for lower electronic states in our DFT code, 4 runs (144 atoms): 32 to 46 s each on one H100.", "HSE06 in our DFT code: both charges' relaxations, the points of both curves, and the searches for lower electronic states (144 atoms): 231 s on one H100.", "HSE06 relaxation of the perfect supercell, and band edges in the primitive cell, in our DFT code (144 atoms): 19 s on one H200.", "HSE06 electron–phonon couplings with the band edges in our DFT code (144 atoms): 166 s on one H100.", "DD-r²SCAN in our DFT code: both charges' relaxations, the points of both curves, and the searches for lower electronic states (144 atoms): 295 s on one H100.", "DD-r²SCAN relaxation of the perfect supercell, and band edges in the primitive cell, in our DFT code (144 atoms): 17 s on one H200.", "HISS in our DFT code: both charges' relaxations, the points of both curves, and the searches for lower electronic states (144 atoms): 323 s on one H100.", "HISS relaxation of the perfect supercell, and band edges in the primitive cell, in our DFT code (144 atoms): 49 s on one H200.", "r²SCAN in our DFT code: both charges' relaxations, the points of both curves, and the searches for lower electronic states (144 atoms): 1,429 s on 32 vCPUs (AMD EPYC 9755).", "r²SCAN relaxation of the perfect supercell, and band edges in the primitive cell, in our DFT code (144 atoms): 20 s on 32 vCPUs (AMD EPYC)."]}